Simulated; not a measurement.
{"formula": "Sr6AlMo3O14", "space_group": "C2", "property": "electronic permittivity and Born charges", "method": {"name": "HSE06 perturbation theory, with the ions held, on the structure from r²SCAN+U (U = 2.7 eV on Mo), in its magnetic order and averaged over that order's domains", "program": "dft", "known_error": "In our tests of HSE06 on 15 magnetic insulators, beside four in which it gave no value or didn't finish, the electronic permittivity was typically 6% from the measured one, and no crystal's mean error was much over 10%, except in two compounds of Eu, whose values were 20 and 51% too high, but no tested crystal had a moment on a 4d or 5d metal."}, "notes": ["The indices and the reflectance, at normal incidence, hold well below the gap and above the vibrations, and the polarisability is by Clausius and Mossotti's relation. A single permittivity is a mean over directions, and the single index and the reflectance follow from the mean electronic permittivity. The principal indices are listed lowest first, and the birefringence is their spread.", "Tensors have x along a and y in the plane of a and b, and a Born tensor is that of the atom at its site's listed position, with a row for each direction of the field. An element's sites are numbered in the structure's order.", "The structure's stability wasn't tested in HSE06.", "The remaining notes are on the crystal's structure and ground state.", "The gap in r²SCAN+U may be too narrow, but a U on Mo or W can also open a gap in a crystal that is really a metal.", "r²SCAN+U can choose the wrong magnetic order, or give one to a crystal that really has none.", "With a U, an order of the d orbitals can distort a crystal far more than it really does."], "caution": "Some of these results are doubtful; see the notes after them.", "values": {"electronic_permittivity": 6.31, "refractive_index": 2.51, "principal_refractive_indices": [2.312, 2.396, 2.801], "birefringence": 0.489, "reflectance_below_the_gap": 0.185, "electronic_polarisability_Å3_per_formula_unit": 48.4, "electronic_permittivity_tensor": [[6.82, 0, 1.05], [0, 5.35, 0], [1.05, 0, 6.76]], "born_charges_e": [{"site": "Sr1", "mean": 2.73, "tensor": [[2.21, 0, -0.01], [0, 3.42, 0], [0.01, 0, 2.56]]}, {"site": "Sr2", "mean": 2.26, "tensor": [[2.48, 0, -0.1], [0, 1.57, 0], [0, 0, 2.72]]}, {"site": "Sr3", "mean": 2.68, "tensor": [[2.43, 0, -0.1], [0, 3.28, 0], [-0.02, 0, 2.33]]}, {"site": "Sr4", "mean": 2.78, "tensor": [[2.55, 0, 0.01], [0, 3.58, 0], [-0.01, 0, 2.21]]}, {"site": "Sr5", "mean": 2.25, "tensor": [[2.71, 0, 0.11], [0, 1.58, 0], [0.07, 0, 2.45]]}, {"site": "Sr6", "mean": 2.84, "tensor": [[2.41, 0, 0.15], [0, 3.55, 0], [0.09, 0, 2.55]]}, {"site": "Al", "mean": 3.8, "tensor": [[4.14, 0, 0.01], [0, 3.15, 0], [-0.03, 0, 4.13]]}, {"site": "Mo1", "mean": 8.0, "tensor": [[10.45, 0, 0.55], [0, 4.43, 0], [3.57, 0, 9.12]]}, {"site": "Mo2", "mean": 6.01, "tensor": [[5.45, 0, -0.04], [0, 7.1, 0], [-0.03, 0, 5.49]]}, {"site": "Mo3", "mean": 2.07, "tensor": [[2.65, 0, -2.47], [0, 2.13, 0], [-0.92, 0, 1.44]]}, {"site": "O1", "mean": -2.69, "tensor": [[-2.29, 0, 0.01], [0, -3.52, 0], [0, 0, -2.27]]}, {"site": "O2", "mean": -2.22, "tensor": [[-2.16, 0, -0.12], [0, -2.45, 0], [-0.19, 0, -2.05]]}, {"site": "O3", "mean": -2.75, "tensor": [[-2.09, 0, -0.16], [0, -4.21, 0], [-0.22, 0, -1.96]]}, {"site": "O4", "mean": -1.54, "tensor": [[-1.34, 0, 0.13], [0, -1.97, 0], [0.12, 0, -1.31]]}, {"site": "O5", "mean": -2.73, "tensor": [[-1.62, 0, 0.13], [0, -4.9, 0], [0.16, 0, -1.66]]}, {"site": "O6", "mean": -3.01, "tensor": [[-1.66, 0, 0.03], [0, -5.7, 0], [0.03, 0, -1.67]]}, {"site": "O7", "mean": -2.6, "tensor": [[-3.19, -0.03, 2.16], [0.29, -1.02, -0.11], [1.44, 0.05, -3.59]]}, {"site": "O8", "mean": -2.75, "tensor": [[-4.35, 0.08, -1.2], [-0.05, -1.12, -0.15], [-2.74, 0.07, -2.78]]}, {"site": "O9", "mean": -2.44, "tensor": [[-2.82, 0.04, -1.0], [-0.48, -1.67, -0.46], [-1.0, 0.04, -2.83]]}, {"site": "O10", "mean": -2.45, "tensor": [[-2.81, -0.01, 0.98], [-0.57, -1.7, 0.55], [0.98, 0, -2.84]]}]}, "structure": {"cell": {"a": 5.559, "b": 20.547, "c": 5.56, "beta": 90.8}, "sites": [["Sr", "2a", 0, 0, 0], ["Sr", "2a", 0, 0.176, 0], ["Sr", "2a", 0, 0.3741, 0], ["Sr", "2b", 0, 0.5006, 0.5], ["Sr", "2b", 0, 0.6764, 0.5], ["Sr", "2b", 0, 0.8695, 0.5], ["Al", "2a", 0, 0.5836, 0], ["Mo", "2a", 0, 0.7769, 0], ["Mo", "2b", 0, 0.0853, 0.5], ["Mo", "2b", 0, 0.2803, 0.5], ["O", "2a", 0, 0.4913, 0], ["O", "2a", 0, 0.6787, 0], ["O", "2a", 0, 0.8782, 0], ["O", "2b", 0, 0.1782, 0.5], ["O", "2b", 0, 0.3815, 0.5], ["O", "2b", 0, 0.9912, 0.5], ["O", "4c", 0.2082, 0.7772, 0.7164], ["O", "4c", 0.2235, 0.2784, 0.795], ["O", "4c", 0.2431, 0.5865, 0.2461], ["O", "4c", 0.2489, 0.586, 0.7561]], "relaxed_in": "r²SCAN+U (U = 2.7 eV on Mo)", "starting_structure": "a guess, made by putting other elements into another crystal's structure, and relaxing or resizing it with learned potentials"}, "ground_state": {"method": "r²SCAN+U", "program": "dft", "energy_above_hull_meV_per_atom": 4, "magnetic_order": "antiferromagnetic"}, "notes_on_the_results": {"notes": ["Those differ slightly, which adds to the error of any difference between the runs, and can by itself fail a check.", "The field's k-mesh was a little too coarse. So HSE06's response is corrected by half of the change that PBEsol+U shows from that mesh to a converged one, since HSE06's electronic permittivity changed by about that share in our tests. Uncorrected, the mean electronic permittivity is 6.28.", "Where the gap without exact exchange is narrow or closed, as it is here, HSE06's electronic permittivity can be far off.", "The remaining notes are on the crystal's structure and ground state.", "The crystal's relaxation began in space group Amm2 with 24 atoms in the primitive cell, and didn't keep that symmetry."]}, "run_times": {"this_property": ["HSE06 single point, with its SCF unconverged (48 atoms, 18 k-points, spin-polarised): 7.4 min on 16 vCPUs (Intel Xeon).", "HSE06 single point (48 atoms, 18 k-points, spin-polarised): 91 min on 16 vCPUs (Intel Xeon).", "HSE06 DFPT permittivity and Born charges with their ground state, with its SCF unconverged (48 atoms, 18 k-points, spin-polarised): 5.7 min on 32 vCPUs (Intel Xeon).", "HSE06 DFPT permittivity and Born charges with their ground state (48 atoms, 18 k-points, spin-polarised): 3.6 h on 32 vCPUs (Intel Xeon).", "PBEsol+U single point, 3 runs (48 atoms, spin-polarised): from 29 s (18 k-points) to 88 s (72 k-points) on 16 vCPUs (Intel Xeon), summing to 2.5 min.", "PBEsol+U search for the lowest filling of the orbitals (48 atoms, 6 k-points, spin-polarised, light settings): 8.0 min on 4 vCPUs (Intel Xeon).", "PBEsol+U single point with band energies, 2 runs (48 atoms, 72 k-points, spin-polarised): 3.9 min (bands at 36 k-points) and 6.8 min (bands at 82 k-points) on 16 vCPUs (Intel Xeon).", "PBEsol+U DFPT permittivity and Born charges with their ground state (48 atoms, 18 k-points, spin-polarised): 18 min on 16 vCPUs (Intel Xeon).", "PBEsol+U DFPT permittivity and Born charges with their ground state (48 atoms, 40 k-points, further k-points of its own for the field's response, spin-polarised): 15 min on 16 vCPUs (Intel Xeon).", "Together these used 157 vCPU-hours."]}}